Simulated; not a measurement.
{"formula": "CsVO3", "space_group": "Pbcm", "property": "Seebeck coefficient against doping and temperature", "of": {"carriers": "electrons"}, "method": {"name": "Boltzmann equation at a constant relaxation time, on HSE06's bands with spin–orbit coupling", "program": "The DFT code and BoltzTraP2 26.3.1", "known_error": "In our only tests with gaps over 1 eV in r²SCAN, on three oxides and TiCoSb, whose gaps reach 2.2 eV, it fell short of all 14 measured coefficients, typically by a third. Our tests had bands that were fitted to HSE06's levels at fewer k-points. Our checks add no k-points between the lines that a note describes, so a value can occasionally be off by several times what they show, above all where many bands cross near an edge, as in a supercell."}, "notes": ["Each mass is that of one parabolic band with as many electrons and the same conductivity or Seebeck coefficient.", "While one sign of carrier conducts, the coefficient depends on how the relaxation time changes with energy, and not on its length. The second set of values has scattering in proportion to the density of states, which in doped crystals missed measurements by more, nearly always falling short, and sometimes had the wrong sign.", "Doping only moves the Fermi level in the static crystal's bands, which is crude at 10²¹ per cm³. Phonon drag and polarons are left out, and whether the crystal can be so doped or so heated isn't calculated.", "The remaining notes are on the crystal's structure and ground state.", "In a chromate or an alkali metal's vanadate, the gap in r²SCAN can be too wide, as four were by 15 to 23% in our tests."], "caution": "Some of these results are doubtful; see the notes after them.", "structure": {"cell": {"a": 5.458, "b": 12.305, "c": 5.783}, "sites": [["Cs", "4d", 0.0859, 0.0977, 0.25], ["V", "4d", 0.4494, 0.8279, 0.25], ["O", "4c", 0.4588, 0.25, 0], ["O", "4d", 0.1514, 0.8471, 0.25], ["O", "4d", 0.4102, 0.4451, 0.25]], "relaxed_in": "r²SCAN", "starting_structure": "a measured one from the Crystallography Open Database"}, "values": {"net_doping_per_cm3": [1e+18, 1e+19, 1e+20, 1e+21], "seebeck_coefficient_microvolt_per_K": {"300 K": [-760, -562, -365, -175], "600 K": [-812, -614, -415, -215], "900 K": [-830, -632, -433, -232]}, "seebeck_coefficient_with_scattering_by_density_of_states_microvolt_per_K": {"300 K": [-724, -527, -334, -183], "600 K": [-832, -634, -436, -243], "900 K": [-858, -659, -461, -261]}, "seebeck_coefficient_by_axis_microvolt_per_K": {"a": {"300 K": [-700, -502, -306, -125], "600 K": [-789, -591, -393, -204], "900 K": [-852, -654, -456, -266]}, "b": {"300 K": [null, null, null, null], "600 K": [null, null, null, null], "900 K": [null, null, null, null]}, "c": {"300 K": [-764, -566, -369, -178], "600 K": [-814, -616, -417, -216], "900 K": [-831, -633, -434, -232]}}, "conductivity_over_relaxation_time_1e18_per_ohm_m_s": {"300 K": [0.0044, 0.044, 0.44, 4.0], "600 K": [0.0039, 0.039, 0.39, 3.9], "900 K": [0.0037, 0.037, 0.37, 3.7]}, "conductivity_over_relaxation_time_by_axis_1e18_per_ohm_m_s": {"a": {"300 K": [0.00038, 0.0037, 0.036, 0.26], "600 K": [0.00023, 0.0023, 0.023, 0.2], "900 K": [0.00022, 0.0022, 0.022, 0.21]}, "b": {"300 K": [null, null, null, null], "600 K": [null, null, null, null], "900 K": [null, null, null, null]}, "c": {"300 K": [0.012, 0.12, 1.2, 11], "600 K": [0.011, 0.11, 1.1, 10], "900 K": [0.01, 0.1, 1.0, 10]}}, "fermi_level_above_the_conduction_band_bottom_eV": {"300 K": [-0.17, -0.11, -0.04, 0.02], "600 K": [-0.38, -0.26, -0.14, -0.01], "900 K": [-0.61, -0.43, -0.25, -0.06]}, "conductivity_mass_in_electron_masses": {"300 K": [6.4, 6.4, 6.5, 7.0], "600 K": [7.1, 7.1, 7.2, 7.3], "900 K": [7.5, 7.5, 7.5, 7.6]}, "seebeck_mass_in_electron_masses": {"300 K": [7.9, 7.9, 7.9, 7.7], "600 K": [5.9, 5.9, 5.9, 5.5], "900 K": [4.5, 4.5, 4.5, 4.2]}, "highest_power_factor_over_relaxation_time_1e10_W_per_m_K2_s": {"300 K": 12, "600 K": 18, "900 K": 20}, "doping_at_that_power_factor_per_cm3": {"300 K": 1e+21, "600 K": 1e+21, "900 K": 1e+21}, "seebeck_coefficient_at_that_power_factor_microvolt_per_K": {"300 K": -175, "600 K": -215, "900 K": -232}, "gap_of_these_bands_eV": 4.71}, "ground_state": {"method": "r²SCAN", "program": "dft", "energy_above_hull_meV_per_atom": 0, "magnetic_order": "none"}, "notes_on_the_results": {"notes": ["The electrons are so heavy that they may hop rather than move in bands, which the calculation assumes.", "HSE06's levels were calculated at every k-point. A rough fit to them, from r²SCAN's bands, served only to choose the first of those k-points.", "The bands have a gap of 4.71 eV, against a gap of 3.49 eV in r²SCAN with spin–orbit coupling.", "The sums count the calculated bands' states within 1.2 eV of the band edges, with BoltzTraP2's limit on the Fermi function's argument (fd._FD_XMAX) set to 60. For the second set, our script finds the mean squared velocity at each energy in bins of 0.005 meV, on up to eight randomly shifted k-meshes.", "BoltzTraP2 interpolated the bands from 405 k-points that symmetry leaves distinct, and misses further points near the edges by about 1 meV. The crystal's lattice planes lie up to 12.3 Å apart, so each k-point near a band edge was put on a line of 16 across the zone, at right angles to those planes. As a check, the sums were repeated with lines of half as many, and with a Fourier series that is smoother from one line to the next, each time with other random shifts. That changes the given tables of Seebeck coefficients and conductivities by 1% or less, with a coefficient's size taken as at least 86 μV/K and at most 500. Any that it changes by over 5%, or doesn't give, is null, as is an axis's coefficient wherever its conductivity is. So is any mass or power factor that rests on one, or itself changes by over 10%, or whose best doping isn't settled.", "The values without an axis are for grains of all orientations side by side. It can conduct under 5% as well along a as it does at best, so the coefficient there is of little use.", "The highest power factor is sought among the dopings of 10¹⁷ to 10²¹ per cm³ that give the coefficient the carriers' own sign, and leave the Fermi level within 0.5 eV of the gap. At 300, 600 and 900 K it is still rising at one of those limits.", "The remaining notes are on the crystal's structure and ground state.", "Learned potentials relaxed some other structures of this formula and put them higher, and DFT didn't calculate them, so one may still be lower."]}, "run_times": {"this_property": ["r²SCAN+SOC single point with band energies, 5 runs (20 atoms, 24 k-points): from 12 s (bands at 6 k-points) to 44 s (bands at 50 k-points) on 16 vCPUs (AMD EPYC), summing to 2.4 min.", "Gaussian-process model of a hybrid's correction to the bands, 3 runs: 1 to 2 s each on 4 vCPUs (AMD EPYC), summing to 4 s.", "HSE06+SOC single point with band energies, 3 runs (20 atoms, 12 k-points, light settings): from 50 s to 75 s (both of those: bands at 9 k-points) on 32 vCPUs (AMD EPYC), summing to 3.3 min.", "HSE06+SOC single point with band energies, 7 runs (20 atoms, 12 k-points, light settings): from 6.8 min to 32 min (both of those: bands at 62 k-points) on 32 vCPUs (Intel Xeon), summing to 1.8 h.", "BoltzTraP2, band interpolation and Boltzmann transport, 3 runs (20 atoms, 20 bands): from 31 s (225 irreducible k-points) to 36 s (405 irreducible k-points) on 4 vCPUs (AMD EPYC), summing to 1.7 min.", "Together these used 59 vCPU-hours."]}}